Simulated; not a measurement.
{"material": "amorphous Al₅₁La₃₃Ta₁₆ oxide", "family": "amorphous high-κ oxides", "design": {"base": "Al", "second": "Ta", "second_percent": 16, "third": "La", "third_percent": 33, "fourth": null, "fourth_percent": 0, "nitrogen": 0}, "nominal_atomic_percent": {"Al": 19.17, "La": 12.41, "O": 62.41, "Ta": 6.02}, "method": "One cell of this glass, which learned potentials quenched from the melt and DFT then relaxed. One cell's values scatter about the glass's. Springs kept the hot anions from pairing. So fast a quench leaves more disorder than a real glass has, and the composition may really crystallise or unmix. VASP then calculated the cells in r²SCAN+rVV10 at one k-point, without spin. A cell counts as relaxed if no force is over 0.15 eV/Å. A learned potential proposes how the ions follow a strain or a field, and directions in which it slides are pinned. That can leave one cell's modulus a fifth too high. The moduli are Voigt's averages, an upper bound. Neighbours are counted within 1.32 times the cation's usual distance to its three nearest anions, and their means are over the cations. The mean bond length averages each kind of bond's median. The formation energy is from the elements' crystals and molecules, whose runs had their own cutoff and k-meshes, with no correction. The electrons' responses are plain r²SCAN's. The spectrum is of independent electrons on a finer mesh, with the empty bands raised by HSE06's shift. Tauc's line is fitted where α is 30,000 to 200,000 per cm, and no gap is given where it ends well below the cells' lowest transitions. The index is at 633 nm, from ε∞ in a finite field, with that spectrum's dispersion.", "check_against_measurements": {"summary": "Against measurements on dense films and bulk glasses of oxides and oxynitrides, this method's mean error, and its root-mean-square error in a change, were: density 1% low and 5% (45 cases); Young's modulus 18% low and 21% (29 cases); index 1% high and 3% (34 cases); dielectric constant κ 3% low and 37% (76 cases); Tauc gap 13% low and 23% (31 cases, and 1 with no value). Over amorphous materials of all sorts, they were 1% high and 2% for 50 bond lengths, and 1% high and 13% for 53 coordination numbers. No formation energy or thermal conductivity was compared.", "properties": {"density": {"bar": "met", "least_change_taken_as_resolved": "12%"}, "Young's modulus": {"bar": "missed, with an error in a change of 21% (23% among films), against a bar of 11% and 64% for predicting no change", "least_change_taken_as_resolved": "26%"}, "refractive index": {"bar": "missed, with an error in a change of 4.1% among films, against a bar of 3.5% and 19% for predicting no change", "least_change_taken_as_resolved": "7%"}, "dielectric constant κ": {"bar": "missed, with an error in a change of 37% (45% among films), against a bar of 15% and 90% for predicting no change", "least_change_taken_as_resolved": "57%"}, "Tauc gap": {"bar": "missed, with an error in a change of 23%, against a bar of 9% and 39% for predicting no change", "least_change_taken_as_resolved": "26%"}, "mean bond length": {"bar": "missed, with an error in a change of 2.7% among films, against a bar of 2% and 22% for predicting no change", "least_change_taken_as_resolved": "4%"}, "mean coordination number": {"bar": "missed, with an error in a change of 13% (15% among films), against a bar of 10% and 69% for predicting no change", "least_change_taken_as_resolved": "17%"}}}, "known_limit": "In the comparison with measurements, five of nine films with much La or Zr had a calculated κ of 1.6 to 1.8 times the measured one, though two of LaLuO₃ had a third too little. So a rise in κ that comes from adding either may not be real.", "atoms_in_the_cell": {"Al": 19, "La": 13, "O": 63, "Ta": 6}, "density_g_per_cm3": 5.248, "youngs_modulus_gpa": 102.636, "mean_coordination": 5.5, "mean_bond_length_angstrom": 2.148, "formation_energy_ev_per_atom": -3.396, "static_dielectric_constant": 15.393, "refractive_index": 1.877, "tauc_gap_ev": 5.303, "bulk_modulus_gpa": 99.589, "shear_modulus_gpa": 38.636, "electronic_dielectric_constant": 3.435, "hse06_gap_between_levels_at_gamma_ev": 5.208, "failures": [], "structure_from_the_learned_potential": {"cubic_cell_side_angstrom": 11.192, "positions_angstrom": {"Al": [[9.112, 10.348, 7.014], [6.121, 0.354, 5.932], [1.449, 9.353, 7.547], [9.611, 10.939, 4.073], [7.009, 8.673, 6.417], [7.605, 5.291, 8.604], [10.015, 7.52, 7.711], [4.704, 9.669, 8.313], [8.224, 2.521, 5.044], [10.904, 7.821, 0.294], [0.36, 0.902, 7.716], [10.069, 10.431, 9.782], [2.331, 3.311, 6.676], [0.42, 9.172, 4.583], [6.843, 3.566, 2.176], [5.477, 9.577, 0.469], [10.288, 6.615, 3.194], [3.19, 0.634, 7.081], [2.889, 7.762, 0.347]], "La": [[6.923, 5.492, 4.943], [1.498, 4.665, 0.791], [11.04, 3.273, 3.955], [10.321, 4.095, 7.81], [4.249, 8.771, 4.06], [9.241, 4.736, 0.395], [5.346, 5.859, 0.494], [4.003, 2.257, 3.677], [2.616, 10.752, 10.587], [7.403, 1.594, 10.168], [7.608, 7.899, 2.575], [4.467, 6.148, 8.281], [7.613, 8.357, 9.636]], "O": [[5.216, 2.505, 10.129], [11.004, 10.312, 3.217], [9.799, 8.908, 10.628], [7.706, 2.942, 0.725], [0.275, 7.408, 4.211], [10.927, 6.351, 6.788], [2.49, 6.634, 7.245], [2.889, 6.736, 4.446], [6.651, 5.477, 7.171], [5.064, 4.146, 2.222], [8.773, 6.602, 4.066], [7.674, 3.619, 3.747], [10.849, 3.238, 10.084], [4.533, 4.539, 4.807], [8.603, 8.395, 7.119], [6.828, 1.907, 5.877], [3.25, 1.98, 5.966], [3.771, 9.223, 0.788], [7.404, 10.412, 6.287], [10.797, 5.072, 2.567], [5.678, 9.494, 2.422], [0.894, 0.162, 0.932], [11.025, 8.95, 8.189], [2.961, 9.413, 8.459], [5.32, 10.058, 9.888], [10.078, 9.899, 5.446], [11.129, 6.115, 11.016], [7.42, 5.393, 1.646], [3.384, 3.86, 7.989], [10.955, 2.68, 1.49], [3.223, 1.13, 8.753], [9.343, 3.661, 5.825], [8.585, 10.424, 8.81], [6.398, 8.027, 4.958], [3.876, 7.172, 10.205], [1.445, 4.519, 5.695], [4.743, 10.928, 6.969], [6.508, 11.099, 0.749], [9.938, 0.731, 7.201], [9.912, 7.587, 1.772], [6.527, 8.137, 0.423], [5.787, 8.411, 7.705], [3.426, 4.545, 10.574], [8.14, 10.451, 3.198], [2.086, 9.733, 3.829], [1.401, 8.565, 6.002], [5.23, 6.727, 3.008], [8.284, 3.768, 9.106], [0.941, 2.54, 7.469], [6.547, 6.059, 9.74], [3.348, 0.45, 2.175], [9.392, 1.449, 4.247], [1.583, 11.056, 6.938], [1.328, 8.514, 0.142], [2.45, 4.088, 2.944], [6.172, 1.858, 2.645], [2.063, 2.207, 10.864], [0.409, 0.217, 9.419], [5.386, 11.168, 4.343], [1.437, 1.515, 3.784], [9.075, 6.364, 8.732], [9.608, 0.683, 10.875], [2.994, 6.414, 1.53]], "Ta": [[3.499, 2.881, 9.672], [1.599, 0.034, 2.718], [3.809, 5.43, 3.334], [1.411, 6.519, 5.79], [0.01, 1.714, 11.124], [6.516, 0.026, 2.661]]}}, "structure_relaxed_by_dft": {"cubic_cell_side_angstrom": 11.176, "positions_angstrom": {"Al": [[9.087, 10.34, 7.006], [6.098, 0.345, 5.921], [1.435, 9.352, 7.555], [9.603, 10.919, 4.07], [6.995, 8.653, 6.404], [7.595, 5.266, 8.599], [10.0, 7.515, 7.724], [4.689, 9.652, 8.308], [8.21, 2.509, 5.051], [10.88, 7.82, 0.286], [0.357, 0.905, 7.696], [10.052, 10.402, 9.751], [2.33, 3.309, 6.646], [0.428, 9.165, 4.59], [6.841, 3.561, 2.176], [5.475, 9.575, 0.476], [10.278, 6.613, 3.187], [3.182, 0.632, 7.062], [2.874, 7.761, 0.34]], "La": [[6.928, 5.459, 4.954], [1.496, 4.656, 0.78], [11.021, 3.279, 3.937], [10.32, 4.098, 7.8], [4.243, 8.766, 4.025], [9.209, 4.724, 0.367], [5.34, 5.865, 0.514], [3.99, 2.255, 3.654], [2.627, 10.744, 10.585], [7.397, 1.566, 10.148], [7.593, 7.891, 2.575], [4.445, 6.097, 8.307], [7.569, 8.348, 9.605]], "O": [[5.221, 2.475, 10.102], [10.996, 10.293, 3.212], [9.759, 8.881, 10.596], [7.717, 2.924, 0.74], [0.285, 7.398, 4.211], [10.93, 6.352, 6.815], [2.531, 6.639, 7.221], [2.887, 6.732, 4.434], [6.62, 5.476, 7.184], [5.06, 4.129, 2.217], [8.768, 6.595, 4.067], [7.68, 3.611, 3.747], [10.844, 3.235, 10.055], [4.53, 4.533, 4.801], [8.588, 8.385, 7.116], [6.8, 1.902, 5.863], [3.25, 1.976, 5.942], [3.764, 9.215, 0.794], [7.389, 10.392, 6.262], [10.795, 5.073, 2.558], [5.676, 9.49, 2.399], [0.896, 0.166, 0.928], [10.99, 8.963, 8.194], [2.945, 9.413, 8.461], [5.315, 10.052, 9.881], [10.071, 9.887, 5.451], [11.128, 6.114, 11.003], [7.416, 5.376, 1.653], [3.369, 3.851, 7.968], [10.926, 2.68, 1.484], [3.208, 1.127, 8.733], [9.306, 3.67, 5.832], [8.545, 10.43, 8.8], [6.377, 7.996, 4.95], [3.889, 7.193, 10.197], [1.44, 4.52, 5.676], [4.731, 10.906, 6.962], [6.498, 11.099, 0.746], [9.913, 0.734, 7.198], [9.898, 7.588, 1.771], [6.53, 8.133, 0.423], [5.772, 8.402, 7.693], [3.446, 4.559, 10.532], [8.139, 10.429, 3.194], [2.092, 9.719, 3.857], [1.395, 8.552, 6.017], [5.226, 6.718, 2.983], [8.283, 3.737, 9.083], [0.939, 2.539, 7.439], [6.569, 6.017, 9.772], [3.359, 0.423, 2.178], [9.384, 1.445, 4.254], [1.573, 11.042, 6.914], [1.317, 8.524, 0.137], [2.451, 4.072, 2.92], [6.171, 1.867, 2.651], [2.064, 2.213, 10.848], [0.409, 0.222, 9.399], [5.371, 11.141, 4.335], [1.434, 1.518, 3.774], [9.057, 6.345, 8.727], [9.595, 0.669, 10.856], [2.977, 6.414, 1.528]], "Ta": [[3.501, 2.87, 9.652], [1.596, 0.025, 2.72], [3.8, 5.426, 3.326], [1.415, 6.523, 5.784], [0.011, 1.705, 11.104], [6.513, 0.035, 2.669]]}}, "run_times": ["melt and quench on the learned potential PET-MAD-S 1.6 (with VASP's single points, to correct its pressure), 6 runs (96 to 101 atoms): 6,008 to 7,592 s each on 4 vCPUs (AMD EPYC).", "r²SCAN+rVV10 relaxation in VASP, 6 runs (96 to 101 atoms): 301 to 1,436 s each on 16 vCPUs (AMD EPYC, Intel Xeon).", "r²SCAN response to a field in VASP, 4 runs (101 atoms): 1,700 to 2,958 s each on 16 vCPUs (AMD EPYC, Intel Xeon).", "r²SCAN+rVV10 force constants in VASP, 4 runs (101 atoms): 595 to 2,425 s each on 16 vCPUs (AMD EPYC, Intel Xeon).", "r²SCAN+rVV10 elastic constants in VASP, 6 runs (96 to 101 atoms): 1,188 to 3,339 s each on 16 vCPUs (AMD EPYC, Intel Xeon).", "HSE06 levels in VASP, 4 runs (101 atoms): 260 to 419 s each on 16 vCPUs (AMD EPYC, Intel Xeon).", "r²SCAN optical spectrum in VASP, 4 runs (101 atoms): 662 to 1,164 s each on 16 vCPUs (AMD EPYC, Intel Xeon)."]}